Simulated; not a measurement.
{"formula": "ZnMn4F10", "space_group": "R-3m", "property": "electric field gradients and quadrupole couplings", "method": {"name": "r²SCAN+U (U = 1.7 eV on Mn)", "program": "dft", "known_error": "In our tests on 74 crystals, none a known magnet or with a U, 83 quadrupole couplings lay typically 10% from the measured ones, but small ones can be far off, and in four salts with nearly degenerate d orbitals Fe's Mössbauer splittings were mostly 1.6 to 3 times too large."}, "notes": ["The gradients are for atoms at rest. Vzz is the tensor's principal value of largest size. A coupling is the size of eQVzz/h, for the isotope's tabulated quadrupole moment Q (Stone, IAEA, INDC(NDS)-0833, 2021). A site's number counts its element's sites in the structure's order.", "The gradients are those of the magnetic state, whose order, uneven filling of the orbitals or slight distortion can give a site a gradient or an asymmetry that the structure's symmetry forbids. Where it makes a site's atoms differ, the largest is given. An NQR line leaves out the hyperfine field of that order, which would split it.", "The remaining notes are on the crystal's structure and ground state.", "In our tests on five chlorides and bromides, the gap in r²SCAN with a U was up to 1.5 eV too narrow. We have tested no fluoride, whose gap may be several eV too narrow.", "r²SCAN+U can choose the wrong magnetic order, or give one to a crystal that really has none."], "caution": "Some of these results are doubtful; see the notes after them.", "values": {"sites": {"Zn": {"Vzz_1e21_V_per_m2": -1.53, "asymmetry": 0.1, "isotope": "67Zn", "quadrupole_coupling_size_MHz": 4.51, "highest_NQR_line_MHz": 1.35}, "Mn1": {"Vzz_1e21_V_per_m2": 0.31, "asymmetry": 0.11, "Vzz_axis": "towards a neighbouring F", "isotope": "55Mn", "quadrupole_coupling_size_MHz": 2.45, "highest_NQR_line_MHz": 0.735}, "Mn2": {"Vzz_1e21_V_per_m2": -0.58, "asymmetry": 0.05, "Vzz_axis": "along c (towards a neighbouring F)", "isotope": "55Mn", "quadrupole_coupling_size_MHz": 4.66, "highest_NQR_line_MHz": 1.4}, "F1": {"Vzz_1e21_V_per_m2": 2.03, "asymmetry": 0.06}, "F2": {"Vzz_1e21_V_per_m2": 0.17, "asymmetry": 0.61}, "F3": {"Vzz_1e21_V_per_m2": -0.193, "asymmetry": 0.97}, "F4": {"Vzz_1e21_V_per_m2": -0.6, "asymmetry": 0.17}, "F5": {"Vzz_1e21_V_per_m2": 0.177, "asymmetry": 0.73}}}, "structure": {"cell": {"a": 3.644, "c": 44.204}, "sites": [["Zn", "3a", 0, 0, 0], ["Mn", "6c", 0, 0, 0.2006], ["Mn", "6c", 0, 0, 0.398], ["F", "6c", 0, 0, 0.0475], ["F", "6c", 0, 0, 0.1497], ["F", "6c", 0, 0, 0.2516], ["F", "6c", 0, 0, 0.3484], ["F", "6c", 0, 0, 0.449]], "relaxed_in": "r²SCAN+U (U = 1.7 eV on Mn)", "starting_structure": "a calculated one from the Alexandria database"}, "ground_state": {"method": "r²SCAN+U", "program": "dft", "energy_above_hull_meV_per_atom": 50, "magnetic_order": "antiferromagnetic"}, "notes_on_the_results": {"notes": ["By Löwdin's projections, Mn1's d orbitals hold 5.17 electrons, and dxy + dx²−y² − (dxz + dyz)/2 − dz² is 0.00, with z along the axis of Vzz; Mn2's d orbitals hold 5.18 electrons, and dxy + dx²−y² − (dxz + dyz)/2 − dz² is 0.00, with z along the axis of Vzz. These counts move charge from anions to cations, so they compare only between sites with like neighbours, and to about 0.03 electron. A positive imbalance makes Vzz more positive, but uneven p orbitals, which aren't counted, often outweigh it.", "Where the asymmetry is near 1, Vzz's sign and axis say little.", "The remaining notes are on the crystal's structure and ground state.", "In rougher runs, whose k-points may differ, another magnetic order lies only 2.5 meV per Mn above the one that is given, and has a gap in r²SCAN+U that is about 0.4 eV narrower."]}, "run_times": {"this_property": ["r²SCAN+U single point with electric field gradients (30 atoms, 100 k-points, spin-polarised): 40 s on 16 vCPUs (AMD EPYC).", "r²SCAN+U single point (30 atoms, 100 k-points, spin-polarised): 56 s on 16 vCPUs (AMD EPYC).", "Together these used 26 vCPU-minutes."]}}